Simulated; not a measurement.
{"formula": "ZrCu", "space_group": "Pm-3m", "property": "electron–phonon coupling and superconductivity", "method": {"name": "An attempt at harmonic phonons and their coupling to the electrons by linear response in r²SCAN, without spin–orbit coupling", "program": "dft", "known_error": "In our tests, several metals that have been made had an imaginary phonon in PBEsol, and of the 48 that didn't, three had one in r²SCAN."}, "notes": ["The run wasn't on the structure given, but on the one to which it relaxes again in r²SCAN without moments.", "The remaining notes are on the crystal's structure and ground state.", "A real form can lie above another if it is made at high pressure or temperature. DFT can also misrank two forms, as r²SCAN puts rutile above anatase, and hcp Co above bcc.", "r²SCAN can give a metal moments that are too large, or that the real one lacks, and can choose the wrong order."], "structure": {"cell": {"a": 3.262}, "sites": [["Zr", "1a", 0, 0, 0], ["Cu", "1b", 0.5, 0.5, 0.5]], "relaxed_in": "r²SCAN", "starting_structure": "a calculated one from the Materials Project"}, "values": {"electron_phonon_coupling_lambda": null, "superconducting_temperature_K": null}, "ground_state": {"method": "r²SCAN", "program": "dft", "energy_above_hull_meV_per_atom": 46, "magnetic_order": "ferromagnetic"}, "notes_on_the_results": {"notes": ["No value is given. The ground state has moments, which a run in PBEsol didn't keep, and this calculation is of the crystal without them.", "In r²SCAN it has an imaginary harmonic phonon, of 6.2i meV at q = (0.5, 0.17, 0.17) in the reciprocal axes of the cell that is given. The crystal may distort, or be held by its atoms' own motion, or the functional may be wrong. In that phonon, Cu has 76% of the atoms' mean square displacement and Zr 24%. Of the mean square motion between Cu and its nearest neighbours (Zr), 16% is along the bonds and the rest across them.", "The remaining notes are on the crystal's structure and ground state.", "Another structure of this formula, one from the Materials Project in space group Cm, lies 25 meV per atom below the crystal."]}, "run_times": {"this_property": ["r²SCAN single point (2 atoms, 256 k-points): 4 s on 4 vCPUs (AMD EPYC).", "r²SCAN relaxation, 2 runs (2 atoms): 7 s (6,912 k-points, 2 steps) and 9 s (2,916 k-points, 5 steps) on 4 vCPUs (AMD EPYC).", "r²SCAN DFPT electron–phonon coupling with its ground state, Boltzmann resistivity and Eliashberg equations, stopped early after an imaginary phonon (2 atoms, 1,458 k-points, 54-point q-mesh): 44 s on 16 vCPUs (AMD EPYC).", "Together these used 13 vCPU-minutes."]}}